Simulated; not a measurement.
{"material": "amorphous Zr₀.₆Hf₀.₄O₂ on 4H-SiC", "family": "amorphous insulators on GaN and silicon carbide", "design": {"channel": "4H-SiC", "host": "Zr", "guest": "Hf", "share": 0.4, "nitrogen": 0}, "what": "band alignment of amorphous Zr₀.₆Hf₀.₄O₂ on 4H-SiC(0001)", "method": "The line-up is the mean of 10 stacks in r²SCAN, and the insulator's edges are the median of 6 vibrating cells in dielectric-dependent PBE0. All were quenched with the learned potential PET-MAD. The channel's edges are HSE06's, with spin–orbit coupling. The code is our DFT code, but for the channel's lattice and spin–orbit shift and the permittivity, which are VASP's. The interfaces are abrupt, with no interlayer. A stack has a gap if r²SCAN gives it over 0.3 eV at its one k-point. The others are averaged in, and the barriers are unsound if they are the majority. The optical permittivity is from r²SCAN in VASP.", "check_against_measurements": {"summary": "Barriers for holes were compared with 18 photoemission values from three groups, mostly of simple oxides on GaN. A change of insulator within one group's values was 0.63 eV off, against 1.03 eV for predicting no change, but among the metal oxides alone it was hardly better than predicting no change. Barriers for electrons failed the same check (1.6 eV off, no better than no change), and oxynitrides, the interface's own dipole and the other properties are unchecked.", "properties": {"barrier for holes": {"bar": "missed, with an error in a change of 0.63 eV, where 0.5 was allowed and predicting no change gives 1.03", "least_change_taken_as_resolved": "0.65 eV"}}, "failed": {"barrier for electrons": "an error in a change of 1.63 eV, against a bar of 0.50 and 1.60 for predicting no change"}}, "known_limit": "Against 12 measured cases on GaN and SiC, ten of this method's conduction edges were within about 0.8 eV, as often high as low. MgO's was about 3 eV too low, and that of an oxide of Al and Ti 1.5 eV too high. So a change in the barrier for electrons between insulators was no better than predicting none.", "caveats": ["By our own rule, a cell is partly crystallised if its cations' strongest Bragg peak is over half a perfect crystal's. Glassy ones have 0.15 to 0.4 of it, and some lie between.", "The hybrid's gaps of these glasses can miss those of real films by about 2 eV either way. Silica's is 9.9 eV against a measured 8.9 (Afanas'ev and Stesmans, 2000), and MgO's barriers on GaN are 2.3 eV for holes and 0.1 for electrons, against a measured 1.2 and 2.8 (Supardan and colleagues, 2019)."], "percent_of_stacks_with_a_gap": 100.0, "channel_gap_ev": 3.137, "values": {"electron_barrier_ev": 0.509, "hole_barrier_ev": 1.986, "insulator_gap_ev": 5.632, "density_g_cm3": 6.857, "optical_permittivity": 4.459}, "standard_errors_of_sampling": {"electron_barrier_ev": 0.066, "hole_barrier_ev": 0.064, "insulator_gap_ev": 0.063, "density_g_cm3": 0.102, "optical_permittivity": 0.059}, "partly_crystallised_but_counted_with_the_rest": {"stacks": "3 of 10", "cells_of_the_glass": "0 of 6"}, "definitions": "The barrier for holes is the channel's valence edge less the insulator's, and that for electrons is the insulator's conduction edge less the channel's. By our own rule, the glass's valence edge passes over one filled level for every 20 anions, which in oxides usually puts it 0.2 to 0.7 eV under the highest, and with nitrogen can put it further. Its conduction edge passes over up to as many empty levels that are spread over fewer than ten atoms.", "run_times": ["r²SCAN and HSE06 on the channel's crystal in our DFT code (8 atoms): 8 s on 16 vCPUs (Intel Xeon).", "melt, quench and vibrations of the glass with PET-MAD, 6 runs (99 atoms): 1,718 to 1,877 s each on 4 vCPUs (AMD EPYC).", "r²SCAN relaxation of the glass in our DFT code, 6 runs (99 atoms): 141 to 843 s each on 16 vCPUs (AMD EPYC, Intel Xeon).", "levels of the glass in our DFT code, once with HSE06 and twice with dielectric-dependent PBE0, 6 runs (99 atoms): 269 to 452 s each on 16 vCPUs (AMD EPYC).", "melt and quench of the insulator on the channel with PET-MAD, 10 runs (270 atoms): 1,110 to 1,715 s each on 16 vCPUs (AMD EPYC).", "r²SCAN relaxation of the stack in our DFT code, 10 runs (366 atoms): 184 to 446 s each on 16 vCPUs (AMD EPYC)."]}